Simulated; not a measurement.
{"film": "amorphous In–Ga–Zn oxide (In:Ga:Zn = 1:2:1)", "defect": "an oxygen vacancy", "method": "Plane-wave PAW DFT in our DFT code, at the one k-point (¼, ¼, ¼) and at the film's own fixed lattice. r²SCAN found the structures, with the middle of a smooth cutoff at 330 eV in the searches and then at 540 eV. HSE06, DD-PBE0 and HISS are single points at those structures, at 510 eV. DD-PBE0 has 1/ε∞ = 0.287 of exact exchange, by the film's calculated ε∞, and HISS is a double range-separated hybrid. An even number of electrons was relaxed without spin, and then tested for a lower magnetic state in r²SCAN, but in the hybrids only at saddles with a narrow gap. \"HSE06, relaxed\" is no single point, but has each structure converged again in HSE06. At each charge DFT relaxed starting structures about the site, and for a full shell that stayed there a learned potential proposed more. The lowest form at the site was taken, which needn't be the lowest in the cell. Where hops were searched, it then settled, step by step, into any lower minimum that it reaches with its electrons kept, either over less than 0.2 eV or, if that minimum is no hop away, by a way no higher than its lowest hop. Values are for the settled form unless they say otherwise. A vacancy lies at that O site of the perfect film which is left over when all O are matched to those by the least movement, so it can move while trapped electrons stay on some of the same metals. An ionised one often settles at another site, and its main level then includes that move. Annealing, which wasn't done, would let an ionised one find lower sites and the glass close up further about it, and so raise its levels. A formation energy has the Fermi level at the conduction edge, counts O from ½O₂ and H from ½H₂ at rest, and has Kumagai and Oba's correction for a charge's images. A level (q/q′) is the Fermi level at which those charges tie. Levels are counted from the same method's conduction edge in the perfect cell, with its atoms at rest, so a negative one is in the gap and a positive one in the band. A hop moves an O or H by over 1.5 Å to another site, or changes what an H is bonded to. It keeps any trapped electrons at every minimum and saddle on its way, and in r²SCAN has a barrier back of at least 0.15 eV. Its barrier is r²SCAN's highest saddle over the start, with no zero-point energy or correction for images. Where it has several, those within 0.1 eV of that one were tested too, and some lower ones, as where its prefactor is large. Its rate adds the waiting time over any of them that lengthens the wait by a quarter or more in some method. An untested one may still be the slowest. A rate is along that one way, and counts no time in any minimum but the start. A hop's end may fall further. A single hop may be undone, so these aren't the activation energies of diffusion. Rates are from harmonic transition-state theory with quantum modes and no thermal expansion, times Skodje and Truhlar's tunnelling factor for a parabolic barrier. A prefactor is one saddle's rate divided by exp(−barrier/kT), so it includes the zero-point energy, which the barrier leaves out. Every method's rate has r²SCAN's prefactor, in which any other mode within 15 cm⁻¹ of zero counts as 15. A site that has no such form, as one that traps nothing, has no value. A hop is a site's lowest of its sort in r²SCAN, even where the defect would sooner ionise. A site has no value where none of that sort was converged, and may have none where its search suggests a lower one, so those that have one needn't be typical. Nor has it one in a method in which the hop is shallow, with a filled level at its start or a counted saddle over the conduction edge or within 0.3 eV of it. Two sites of a cell that give the same values, as where they lead to one form, count once. Each quantity is over the sites that have it in all the methods shown, and a method that lacks over a fifth of its sites isn't shown. Sites are grouped by the metals about the vacant site, the hydroxyl's O or the hydride, and for a level about the O that was taken out.", "film's_making": "The film is modelled by 8 cubic, periodic and stoichiometric cells of 171 atoms, with no surface and no hydrogen of their own. A learned potential cooled each from a melt, at 10 K/ps from 1,900 to 700 K, at no pressure. r²SCAN relaxed the cells to zero pressure, though a cube keeps a shear stress of about 1 GPa, and aged them: it put a vacancy (neutral, and +2) or a proton at each O, or a hydride beside each metal atom, relaxed, undid that and relaxed again, and kept any form that was over 0.04 eV lower with no O–O or metal–metal bond. A wider search can still find lower ones. A sputtered or ALD film isn't made so, and its structure may differ.", "known_errors": {"levels": "At 34 sites r²SCAN's search was repeated with twice the effort and another seed. Of their 60 forms, 49 kept their energy within 0.05 eV. Seven came out lower, by up to 0.4 eV (about 30% of r²SCAN's gap), and four higher, by up to 0.75. Forms in five compositions were relaxed again in cells eight times as large, in r²SCAN at the lower cutoff and with no new search. Some bare vacancies then gave their electrons to the band, and fell by 0.4 to 1.5 eV (30% of r²SCAN's gap or more), so the small cell can hold forms that a film wouldn't. They were all three neutral ones whose filled level lay within 0.3 eV of the conduction edge, three of 13 from there to 0.7, and seven of nine at +1 within 0.6, but none of 13 deeper forms. With electrons kept at the defect, 39 levels moved by 0.05 eV (root mean square; 4% of that gap), and 81 formation energies by 0.06, but 20 others, in which more than five atoms move over 0.5 Å, by 0.18 (15%). At the same structures, 16 r²SCAN levels differed in VASP by 0.04 eV, and 40 formation energies by 0.07 (root mean squares; 3 and 5% of the gap). From each method's conduction edge, 29 levels lay on average 0.57 eV higher in r²SCAN than in the RPA with G₀W₀'s edge, and 0.40 higher in HSE06 (19 and 14% of G₀W₀'s gap). DD-PBE0's and HISS's differed from the RPA's by 2 and 5% of it (root mean squares), though their gaps are 17% wider. Where the ionised vacancy barely stays at its site, how far it settles depends on the search. ", "hops": "At 34 sites r²SCAN's search was repeated with twice the effort and another seed. Of their 50 lowest barriers, 37 stayed within 0.05 eV. The rest moved by a median of 24%, and three several-fold, mostly as the defect began in another form. At the full cutoff and with opposite finite differences, 12 hops' r²SCAN prefactors moved by 0.08 of a decade (root mean square; 20%), but the harmonic approximation itself wasn't tested. Converged again in cells eight times as large, in r²SCAN at the lower cutoff, 61 barriers moved by 0.10 eV (root mean square; 12% of their mean), and most where the defect rearranges the film widely. Nine more had saddles whose filled level lay over r²SCAN's conduction edge or within 0.3 eV of it, and at least four of those ionised. Even with their electrons kept at the defect, the nine fell by 25% on average (17% in HSE06 at those structures), and two by over 75%. At the same structures, 31 r²SCAN barriers differed in VASP by 0.05 eV (root mean square; 6%). Against the RPA at the same structures, 36 barriers of defects with H were on average 12% lower in r²SCAN, and 7 to 8% in HSE06 and DD-PBE0, while HISS's scattered by 12%. For 24 of bare vacancies, the root mean square difference was 5% in HSE06 and DD-PBE0, 10% in r²SCAN and 14% in HISS. "}, "lab_check": {"levels": "We found no measured thermodynamic level or formation energy of this defect in an amorphous film, so those and their trends with composition are unchecked. In crystalline ZnO, each method makes the vacancy deep, with no stable +1 charge, as is observed. Its filled level's depth there was 32% (1.0 eV) less than its absorption peak's energy in HSE06, which misses our bar of 0.8 eV, and 9 to 11% less in DD-PBE0 and HISS. With no bar set, 53 neutral vacancies' filled levels in amorphous InGaZnO₄ were compared with the mean optical depths of states in two sorts of transistor, which were put down to vacancies only by comparison with DFT. On average HSE06's were 17 and 31% too shallow, DD-PBE0's 36 and 13% too deep, and HISS's within 15%. HSE06's gap of amorphous InGaZnO₄ is 21% under measured ones, and DD-PBE0's and HISS's are 8 to 9% over.", "hops": "We found no measured barrier or rate that is known to be this defect's, so these values are unchecked. Models of films' anneals and transistors' drift that were built on like calculations have missed their tests against measurements."}, "density_g/cm³": 5.66, "sites": "32 in 8 cells, each chosen at random, apart from its cell's others", "of_which_are_in_a_lower_form_of_their_cell,_to_which_the_defect_led,_and_needn't_be_typical": 5, "mean_gap_eV": {"r²SCAN": 1.6, "HSE06": 2.75, "DD-PBE0": 3.82, "HISS": 3.69, "HSE06, relaxed": 2.8}, "sites_that_trap_no_further_electrons_in_r²SCAN,_which_alone_searched_them": 0, "other_sites_by_their_stable_charge_at_the_conduction_edge,_before_any_hop": {"r²SCAN": {"+2": 19, "0": 13}, "HSE06": {"0": 18, "+2": 14}, "DD-PBE0": {"0": 29, "+2": 3}, "HISS": {"0": 27, "+2": 5}, "HSE06, relaxed": {"0": 19, "+2": 12}}, "sites_whose_lowest_way_out_found_in_r²SCAN_is_to_ionise,_by_charge": {"0": 30}, "the level (+2/0) from the conduction edge, in eV": {"sites": 31, "mean": {"r²SCAN": 0.09, "HSE06": -0.12, "DD-PBE0": -0.56, "HISS": -0.43, "HSE06, relaxed": -0.16}, "standard_deviation": {"r²SCAN": 0.41, "HSE06": 0.42, "DD-PBE0": 0.42, "HISS": 0.44, "HSE06, relaxed": 0.42}, "least": {"r²SCAN": -0.72, "HSE06": -0.9, "DD-PBE0": -1.33, "HISS": -1.22, "HSE06, relaxed": -0.93}, "most": {"r²SCAN": 0.83, "HSE06": 0.67, "DD-PBE0": 0.25, "HISS": 0.47, "HSE06, relaxed": 0.61}, "HSE06's_mean_by_the_metals": {"Ga2Zn": "-0.20 at 4 sites", "Ga3": "-0.30 at 3 sites", "InGa2": "-0.01 at 7 sites", "InGa2Zn": "0.22 at 4 sites", "InGaZn": "-0.28 at 5 sites"}}, "the level (+2/0) from the conduction edge once each charge has made the most downhill of its lowest few hops, if any, in eV": {"sites": 31, "mean": {"r²SCAN": 0.39, "HSE06": 0.18, "DD-PBE0": -0.25, "HISS": -0.11, "HSE06, relaxed": 0.15}, "standard_deviation": {"r²SCAN": 0.29, "HSE06": 0.31, "DD-PBE0": 0.32, "HISS": 0.35, "HSE06, relaxed": 0.3}, "least": {"r²SCAN": -0.22, "HSE06": -0.42, "DD-PBE0": -0.86, "HISS": -0.77, "HSE06, relaxed": -0.43}, "most": {"r²SCAN": 0.82, "HSE06": 0.73, "DD-PBE0": 0.33, "HISS": 0.58, "HSE06, relaxed": 0.7}, "HSE06's_mean_by_the_metals": {"Ga2Zn": "0.19 at 4 sites", "Ga3": "0.05 at 3 sites", "InGa2": "0.26 at 8 sites", "InGa2Zn": "0.41 at 4 sites", "InGaZn": "-0.04 at 5 sites"}}, "the level (+2/0) from the conduction edge with both charges at the chosen site, before any settling elsewhere, in eV": {"sites": 31, "mean": {"r²SCAN": -0.07, "HSE06": -0.29, "DD-PBE0": -0.72, "HISS": -0.61, "HSE06, relaxed": -0.32}, "standard_deviation": {"r²SCAN": 0.32, "HSE06": 0.33, "DD-PBE0": 0.33, "HISS": 0.36, "HSE06, relaxed": 0.33}, "least": {"r²SCAN": -0.72, "HSE06": -0.9, "DD-PBE0": -1.33, "HISS": -1.22, "HSE06, relaxed": -0.93}, "most": {"r²SCAN": 0.55, "HSE06": 0.35, "DD-PBE0": -0.08, "HISS": 0.01, "HSE06, relaxed": 0.33}, "HSE06's_mean_by_the_metals": {"Ga2Zn": "-0.38 at 4 sites", "Ga3": "-0.30 at 3 sites", "InGa2": "-0.09 at 7 sites", "InGa2Zn": "-0.34 at 4 sites", "InGaZn": "-0.43 at 5 sites"}}, "the formation energy at charge +2, in eV": {"sites": 31, "mean": {"r²SCAN": 3.61, "HSE06": 3.84, "DD-PBE0": 4.78, "HISS": 4.87, "HSE06, relaxed": 3.9}, "standard_deviation": {"r²SCAN": 0.81, "HSE06": 0.83, "DD-PBE0": 0.83, "HISS": 0.88, "HSE06, relaxed": 0.82}, "least": {"r²SCAN": 2.27, "HSE06": 2.44, "DD-PBE0": 3.36, "HISS": 3.34, "HSE06, relaxed": 2.51}, "most": {"r²SCAN": 5.33, "HSE06": 5.58, "DD-PBE0": 6.53, "HISS": 6.75, "HSE06, relaxed": 5.61}, "HSE06's_mean_by_the_metals": {"Ga2Zn": "4.01 at 4 sites", "Ga3": "4.37 at 3 sites", "In2Ga": "4.14 at 3 sites", "InGa2": "3.35 at 6 sites", "InGaZn": "4.15 at 5 sites"}}, "the formation energy at charge 0, in eV": {"sites": 32, "mean": {"r²SCAN": 3.79, "HSE06": 3.6, "DD-PBE0": 3.67, "HISS": 4.01, "HSE06, relaxed": 3.59}, "standard_deviation": {"r²SCAN": 0.28, "HSE06": 0.3, "DD-PBE0": 0.3, "HISS": 0.32, "HSE06, relaxed": 0.29}, "least": {"r²SCAN": 3.28, "HSE06": 3.07, "DD-PBE0": 3.13, "HISS": 3.42, "HSE06, relaxed": 3.07}, "most": {"r²SCAN": 4.24, "HSE06": 4.08, "DD-PBE0": 4.18, "HISS": 4.57, "HSE06, relaxed": 4.07}, "HSE06's_mean_by_the_metals": {"Ga2Zn": "3.69 at 4 sites", "Ga3": "3.76 at 3 sites", "InGa2": "3.58 at 8 sites", "InGa2Zn": "3.56 at 4 sites", "InGaZn": "3.58 at 5 sites"}}, "the trapped electrons' Kohn–Sham level, where it's the highest filled one, at charge 0, from the conduction edge, in eV": {"sites": 27, "mean": {"r²SCAN": -1.08, "HSE06": -1.76, "DD-PBE0": -2.71, "HISS": -2.35, "HSE06, relaxed": -1.8}, "standard_deviation": {"r²SCAN": 0.26, "HSE06": 0.33, "DD-PBE0": 0.35, "HISS": 0.39, "HSE06, relaxed": 0.3}, "least": {"r²SCAN": -1.6, "HSE06": -2.39, "DD-PBE0": -3.37, "HISS": -3.08, "HSE06, relaxed": -2.4}, "most": {"r²SCAN": -0.58, "HSE06": -1.13, "DD-PBE0": -2.04, "HISS": -1.62, "HSE06, relaxed": -1.22}, "HSE06's_mean_by_the_metals": {"Ga2Zn": "-2.03 at 3 sites", "InGa2": "-1.77 at 8 sites", "InGa2Zn": "-1.73 at 4 sites", "InGaZn": "-1.86 at 4 sites"}, "note": "It leaves out any site whose level is buried in the valence band in one of these methods, and so may be too shallow."}, "the barrier of the lowest hop found at charge +2 (the vacancy moves), in eV": {"sites": 27, "mean": {"r²SCAN": 0.53, "HSE06": 0.56, "DD-PBE0": 0.57, "HISS": 0.61, "HSE06, relaxed": 0.56}, "standard_deviation": {"r²SCAN": 0.29, "HSE06": 0.32, "DD-PBE0": 0.33, "HISS": 0.37, "HSE06, relaxed": 0.32}, "least": {"r²SCAN": 0.2, "HSE06": 0.18, "DD-PBE0": 0.16, "HISS": 0.13, "HSE06, relaxed": 0.19}, "most": {"r²SCAN": 1.35, "HSE06": 1.43, "DD-PBE0": 1.45, "HISS": 1.56, "HSE06, relaxed": 1.43}, "HSE06's_mean_by_the_metals": {"Ga3": "0.52 at 3 sites", "In2Ga": "0.44 at 3 sites", "InGa2": "0.57 at 6 sites", "InGaZn": "0.51 at 4 sites"}}, "log10 of the rate per second of the lowest hop found at charge +2 (the vacancy moves), at 100 °C": {"sites": 27, "mean": {"r²SCAN": 5.8, "HSE06": 5.5, "DD-PBE0": 5.3, "HISS": 4.6, "HSE06, relaxed": 5.5}, "standard_deviation": {"r²SCAN": 4.0, "HSE06": 4.2, "DD-PBE0": 4.3, "HISS": 4.9, "HSE06, relaxed": 4.2}}, "log10 of the rate per second of the lowest hop found at charge +2 (the vacancy moves), at 250 °C": {"sites": 27, "mean": {"r²SCAN": 7.8, "HSE06": 7.6, "DD-PBE0": 7.4, "HISS": 7.0, "HSE06, relaxed": 7.6}, "standard_deviation": {"r²SCAN": 2.9, "HSE06": 3.1, "DD-PBE0": 3.1, "HISS": 3.5, "HSE06, relaxed": 3.1}, "note": "At 1 of the 32 sites the hop is too fast for the theory in some method, and the mean takes its formula's rate all the same, up to kT/h."}, "log10 of the rate per second of the lowest hop found at charge +2 (the vacancy moves), at 400 °C": {"sites": 27, "mean": {"r²SCAN": 8.9, "HSE06": 8.8, "DD-PBE0": 8.7, "HISS": 8.3, "HSE06, relaxed": 8.8}, "standard_deviation": {"r²SCAN": 2.3, "HSE06": 2.4, "DD-PBE0": 2.4, "HISS": 2.7, "HSE06, relaxed": 2.4}, "note": "At 1 of the 32 sites the hop is too fast for the theory in some method, and the mean takes its formula's rate all the same, up to kT/h."}, "the barrier of the lowest hop found at charge 0 (the vacancy moves), in eV": {"sites": 26, "mean": {"DD-PBE0": 1.93}, "standard_deviation": {"DD-PBE0": 0.62}, "least": {"DD-PBE0": 0.85}, "most": {"DD-PBE0": 3.53}, "note": "In r²SCAN the defect would probably ionise first at 24 of them, and the hop is shallow at 13 of them, where a larger cell would probably lower its barrier."}, "log10 of the rate per second of the lowest hop found at charge 0 (the vacancy moves), at 100 °C": {"sites": 25, "mean": {"DD-PBE0": -11.7}, "standard_deviation": {"DD-PBE0": 7.8}}, "log10 of the rate per second of the lowest hop found at charge 0 (the vacancy moves), at 250 °C": {"sites": 25, "mean": {"DD-PBE0": -4.4}, "standard_deviation": {"DD-PBE0": 5.5}}, "log10 of the rate per second of the lowest hop found at charge 0 (the vacancy moves), at 400 °C": {"sites": 25, "mean": {"DD-PBE0": -0.3}, "standard_deviation": {"DD-PBE0": 4.2}}}